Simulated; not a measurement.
{"title": "Ge₂H₆(g) → Ge₂H₅* + H*, at the two atoms of one dimer (bare Ge and bare Ge) on Si(001)-2×1", "sort": "dissociative adsorption", "process": "epitaxy on Si from the vapour, or its doping, pretreatment or contamination", "equation": "Ge₂H₆(g) → Ge₂H₅* + H*", "surface": "Si(001)-2×1: rows of dimers, eight to a cell. It is clean. The site is the two atoms of one dimer (Ge and Ge), which are bare. In the equation, * marks a group on the surface.", "molecules": ["digermane"], "series": [{"series": "dissociative adsorption, as the reaction changes (crystal: Si; face: (001)-2×1; cover of the other sites: none; at the two atoms of one dimer (bare Ge and bare Ge))", "what_changes": "the reaction", "here": "Ge₂H₆(g) → Ge₂H₅* + H*"}, {"series": "dissociative adsorption, as the site's atoms change (reaction: Ge₂H₆(g) → Ge₂H₅* + H*; crystal: Si; face: (001)-2×1; cover of the other sites: none; site: the two atoms of one dimer)", "what_changes": "the site's atoms", "here": "at the two atoms of one dimer (bare Ge and bare Ge)"}, {"series": "dissociative adsorption, as the cover of the other sites changes (reaction: Ge₂H₆(g) → Ge₂H₅* + H*; crystal: Si; face: (001)-2×1; at the two atoms of one dimer (bare Ge and bare Ge))", "what_changes": "the cover of the other sites", "here": "none"}, {"series": "dissociative adsorption, as the site changes (reaction: Ge₂H₆(g) → Ge₂H₅* + H*; crystal: Si; face: (001)-2×1; cover of the other sites: none; site's atoms: Ge and Ge)", "what_changes": "the site", "here": "at the two atoms of one dimer (bare Ge and bare Ge)"}], "method": {"slab": "The slab has 7 atomic layers, and was built at the bulk's r²SCAN+rVV10 lattice constants. Its lowest two layers are held, as is the underside's ending of H. The top's reconstruction and cover were chosen, and weren't tested against others. For this record DFT relaxed all but the 64 held atoms of the slab's 144 (Ge₂Si₁₁₀H₃₂), in a periodic cell of 15.37 by 15.37 Å at 90° (2.36 nm²) that is 27.5 Å high.", "dft": "Plane-wave PAW DFT in our DFT code, with a cutoff of 510 eV (around which the plane waves fade out), the single k-point (0.25, 0.25), Gaussian smearing of 0.02 eV and a dipole correction. Each gas is one molecule in a box, at the same cutoff. Structures were converged on r²SCAN+rVV10's own forces, to 0.03 eV/Å unless a doubt says otherwise, by our optimiser, in which a learned potential only chooses the next point. Each energy is then a single point with a search for lower electronic states, magnetic ones included. The values in HSE06-D3(BJ), rev-vdW-DF2 and RPBE are such single points on r²SCAN+rVV10's structures, and not those methods' own minima or saddles. RPBE has no dispersion term, so can put a state that dispersion binds, as it does a large adsorbed molecule, far too high.", "search": "Paths were searched with the potential PET-MAD (PET-MAD-S 1.6, learned from r²SCAN without spin), with D3(BJ) added. From 2 choices of reacting atoms it relaxed 256 poses with the bonds half made, tried to climb from 41 of them to saddles, and drove the bonds from 36 other starts, and found 17 paths, repeats included. Some of those tries were on this slab with its other bare atoms of group IV capped by H, since the potential can let them catch the fragments. A saddle from there was only a first guess on the bare slab. 4 of the lowest paths were then tried in DFT. The record gives one that runs downhill from the gas if there is one, and otherwise the lowest, preferring those without side reactions. Each saddle has a negative curvature in DFT, and was followed down on both sides. A lower path, or another reaction altogether, may exist. Any barrier between the gas and the path's start wasn't searched for in DFT.", "zero_point_terms": "They are harmonic, from the vibrations of 14 atoms at and around the reacting bonds, with all the others held. Each is for r²SCAN+rVV10's own states, and needn't suit a method whose value is between others. ", "warnings": "The optimiser's points go through the program's interface for dynamics, which can warn of a trajectory's energy whenever the search jumps to an unrelated structure. A real change of electronic state at a given structure shows against its single point, and is then listed as a doubt."}, "known_errors": ["This sort of step missed our check against measurements. Against 3 measured activation energies of hydrides' and HCl's sticking on Si(001) and Ge(001), with zero-point terms added and the lowest of our mechanisms for each, r²SCAN+rVV10 was off by 0.33 eV on average (98% of their mean size), and too low in each. On the same structures the error was 0.26 eV (77%) in HSE06-D3(BJ), 0.21 eV (62%) in rev-vdW-DF2, 0.19 eV (57%) in RPBE. An apparent activation energy of sticking is only a rough measure of the saddle's energy from the gas.", "In 94 random steps of this kind, a second search with two to four times the tries found a path more than 0.1 eV lower, or one with no barrier, in 6, where barriers averaged 1.0 eV. Six slower ones hadn't ended, and neither search can find a mechanism that wasn't among its routes.", "On our structures, mostly of non-metals, VASP's single points repeated 133 of r²SCAN+rVV10's barriers to 0.008 eV on average (1% of their mean size), and 159 reaction energies to 0.012 eV (1%). A finer k-mesh moved such values by under 0.01 eV on average (under 1%), and by 0.17 eV at most.", "Energies are electronic ones, extrapolated to no smearing, with no zero-point, thermal or entropy terms and no spin–orbit coupling. They hold for this slab and coverage, and the slab's size wasn't varied for this case."], "doubts": ["Some of these results are doubtful; see the notes after them."], "reacting_bonds": {"site_and_mechanism": "Ge₂H₅ goes to a surface Ge atom and H to the other", "bonds_to_form": ["Ge146–Ge12", "H147–Ge11"], "bonds_to_break": ["Ge146–H147"]}, "outcome": "One saddle was found on the path.", "values": [{"quantity": "barrier"}, {"quantity": "saddle's energy from the gas"}, {"quantity": "reverse barrier"}, {"quantity": "adsorption energy", "definition": "The energy of the adsorbed complex less that of the reactants apart. It's negative where the gas binds, before it reacts. Only places near the reacting sites were searched.", "eV": {"r²SCAN+rVV10": -0.74, "HSE06-D3(BJ)": -0.92, "rev-vdW-DF2": -0.71, "RPBE": -0.01}, "agreement": "The slab's 3 methods with dispersion agree on the sign, and span 0.21 eV, or 28% of r²SCAN+rVV10's value.", "zero_point_term_to_add_eV": {"r²SCAN+rVV10": -0.02}}, {"quantity": "reaction energy", "definition": "The energy of the path's end less that of the reactants apart. It's negative where the step releases energy. The product is the minimum in which this path ends, and may not be the lowest.", "eV": {"r²SCAN+rVV10": -2.14, "HSE06-D3(BJ)": -2.31, "rev-vdW-DF2": -1.83, "RPBE": -1.09}, "agreement": "The slab's 3 methods with dispersion agree on the sign, and span 0.48 eV, or 22% of r²SCAN+rVV10's value. RPBE, without dispersion, has the same sign as r²SCAN+rVV10.", "zero_point_term_to_add_eV": {"r²SCAN+rVV10": 0.01}}], "notes": ["HSE06-D3(BJ)'s values are less sure, since the program warned of the surface before the step, the saddle, the path's end and the adsorbed complex (dispersion reference change)."], "states": {"about": "All of these are r²SCAN+rVV10's, unless a key names another method. An atom's number is its place in the cell, and a bonded neighbour is any atom within about 1.3 times the sum of the covalent radii, which at a saddle can be a mere contact. Energies count from the surface before the step, with any arriving gas far away. An imaginary wavenumber is from DFT's curvature along a direction that the optimiser's model gave, so its size is a lower limit. Stiff vibrations are the harmonic ones above 1300 cm⁻¹, of the atoms around the reacting bonds alone. Bader's charges are left out where their basins were doubtful, and on a slab with covalent bonds between like atoms, where their signs can mislead. Löwdin's are on another scale, and are too positive by the electrons that their orbitals miss, as their mean shows. A slab's gap and edges are those of the whole thin slab at its k-points, surface states and underside included, so they aren't the material's own. Those points omit Γ, so they can overstate even the slab's gap, and serve only to compare states. Where a molecule has no bound empty level, its LUMO is a state of its box. The dipole is the whole cell's, and is positive where its positive end is on top.", "in_order": [{"state": "the surface before the step", "is": "a minimum", "bonded_neighbours_Å": {"Ge11": "Si23 2.38, Si27 2.38, Ge12 2.52", "Ge12": "Si28 2.47, Si24 2.47, Ge11 2.52"}, "loewdin_charges_e": {"Ge11": 0.19, "Ge12": -0.13, "mean of all atoms": 0.04}, "gap_eV": {"r²SCAN+rVV10": 0.61, "HSE06-D3(BJ)": 0.98}, "band_edges_from_the_vacuum_eV": {"r²SCAN+rVV10": {"highest_filled": -5.32, "lowest_empty": -4.72}, "HSE06-D3(BJ)": {"highest_filled": -5.48, "lowest_empty": -4.5}}, "dipole_e_Å": -0.29}, {"state": "the arriving gas", "is": "a molecule of Ge₂H₆", "lengths_Å": {"Ge146–H147": 1.52}, "stiff_vibrations_per_cm": [2136, 2141, 2145, 2146, 2155, 2156], "bonded_neighbours_Å": {"Ge146": "H148 1.52, H149 1.52, H147 1.52, Ge145 2.40", "H147": "Ge146 1.52"}, "loewdin_charges_e": {"Ge146": 0.28, "H147": -0.04, "mean of all atoms": 0.04}, "homo_lumo_gap_eV": {"r²SCAN+rVV10": 6.99, "HSE06-D3(BJ)": 7.16}}, {"state": "the adsorbed complex", "is": "a minimum off the path, the lowest that was found with the gas whole, which may lie at another site", "energy_eV": -0.74, "lengths_Å": {"Ge146–H147": 1.57, "H151–Si9": 1.83, "H147–Ge12": 2.02}, "stiff_vibrations_per_cm": [1774, 1841, 2141, 2143, 2164, 2169], "bonded_neighbours_Å": {"Si9": "H151 1.83, Si21 2.35, Si25 2.35, Si10 2.39", "Ge12": "Si24 2.39, Si28 2.39, Ge11 2.55", "Ge146": "H149 1.52, H148 1.52, H147 1.57, Ge145 2.41", "H147": "Ge146 1.57", "H151": "Ge145 1.59, Si9 1.83"}, "loewdin_charges_e": {"Si9": 0.23, "Ge12": 0.15, "Ge146": 0.35, "H147": -0.05, "H151": -0.07, "mean of all atoms": 0.04}, "gap_eV": {"r²SCAN+rVV10": 0.76, "HSE06-D3(BJ)": 1.14}, "dipole_e_Å": 0.3, "other_bonds_since_the_reactants": "Si9–H151 formed"}, {"state": "the path's start", "is": "a minimum", "energy_eV": -0.61, "lengths_Å": {"Ge146–Ge12": 4.03, "H147–Ge11": 2.89, "Ge146–H147": 1.52}, "other_bonds_since_the_reactants": "Si16–H151 formed"}, {"state": "the saddle", "is": "a saddle", "energy_eV": -0.15, "lengths_Å": {"Ge146–Ge12": 3.0, "H147–Ge11": 1.69, "Ge146–H147": 1.81}, "angles_deg": {"H147–Ge146–Ge12": 72, "Ge146–H147–Ge11": 129}, "imaginary_wavenumber_per_cm": 243, "stiff_vibrations_per_cm": [1419, 1648, 2062, 2102, 2135, 2145], "bonded_neighbours_Å": {"Ge11": "H147 1.69, Si27 2.38, Si23 2.41, Ge12 2.51", "Ge12": "Si28 2.41, Si24 2.44, Ge11 2.51, Ge146 3.00", "Ge146": "H148 1.52, H149 1.54, H147 1.81, Ge145 2.42, Ge12 3.00", "H147": "Ge11 1.69, Ge146 1.81"}, "loewdin_charges_e": {"Ge11": 0.11, "Ge12": -0.2, "Ge146": 0.33, "H147": -0.04, "mean of all atoms": 0.04}, "gap_eV": {"r²SCAN+rVV10": 0.64, "HSE06-D3(BJ)": 1.01}, "dipole_e_Å": 0.19, "other_bonds_since_the_reactants": "Si16–H151 formed"}, {"state": "the path's end", "is": "a minimum", "energy_eV": -2.14, "lengths_Å": {"Ge146–Ge12": 2.42, "H147–Ge11": 1.54, "Ge146–H147": 4.1}, "stiff_vibrations_per_cm": [1699, 2058, 2060, 2093, 2123, 2131], "bonded_neighbours_Å": {"Ge11": "H147 1.54, Si27 2.40, Si23 2.40, Ge12 2.50", "Ge12": "Si28 2.40, Si24 2.40, Ge146 2.42, Ge11 2.50", "Ge146": "H149 1.53, H148 1.53, Ge12 2.42, Ge145 2.43", "H147": "Ge11 1.54"}, "loewdin_charges_e": {"Ge11": 0.06, "Ge12": -0.03, "Ge146": 0.2, "H147": -0.01, "mean of all atoms": 0.04}, "gap_eV": {"r²SCAN+rVV10": 0.63, "HSE06-D3(BJ)": 1.01}, "dipole_e_Å": 0.08, "other_bonds_since_the_reactants": "Si16–H151 formed"}]}, "structures": {"about": "Positions in Å of the reacting groups and the atoms that hold them, with the vacuum along +z. The slab is periodic in its plane, so two bonded atoms may be printed a cell apart. The minima and saddles are r²SCAN+rVV10's.", "the path's start": "Ge11 8.63 7.71 14.66; Ge12 11.04 7.70 15.41; Si16 10.62 11.51 14.68; Si23 7.79 5.66 13.79; Si24 11.45 5.87 13.81; Si27 7.77 9.76 13.80; Si28 11.42 9.50 13.78; Ge145 10.99 11.48 17.76; Ge146 9.35 9.83 18.38; H147 8.73 9.16 17.16; H148 10.06 8.79 19.24; H149 8.28 10.55 19.19; H150 12.36 11.35 18.42; H151 11.44 11.28 16.21; H152 10.51 12.93 17.79", "the saddle": "Ge11 8.45 7.72 14.79; Ge12 10.92 7.78 15.22; Si16 10.59 11.51 14.68; Si23 7.77 5.63 13.81; Si24 11.46 5.84 13.83; Si27 7.79 9.75 13.72; Si28 11.42 9.57 13.68; Ge145 10.96 10.53 17.72; Ge146 9.42 8.67 17.65; H147 8.23 8.01 16.45; H148 9.99 7.47 18.39; H149 8.16 9.16 18.38; H150 12.35 10.12 18.21; H151 11.34 11.11 16.25; H152 10.42 11.79 18.39", "the path's end": "Ge11 8.28 7.71 15.00; Ge12 10.77 7.73 15.00; Si16 10.56 11.54 14.73; Si23 7.80 5.68 13.80; Si24 11.44 5.78 13.77; Si27 7.80 9.72 13.78; Si28 11.39 9.62 13.67; Ge145 12.28 10.57 17.25; Ge146 11.83 8.19 17.14; H147 7.81 7.72 16.46; H148 13.22 7.55 17.25; H149 11.01 7.81 18.37; H150 13.60 11.00 16.60; H151 11.19 11.39 16.35; H152 12.06 11.27 18.58"}, "notes_on_the_results": {"doubts": ["One of the potential's lowest adsorbed complexes reacted as DFT relaxed it, by this step or another, so there may be a way with no barrier, or a deeper well before the saddle."]}, "run_times": ["relaxations with the learned potential PET-MAD and D3(BJ) (144 atoms): 112 s on 8 vCPUs (AMD EPYC).", "r²SCAN+rVV10 relaxation in our DFT code, with the learned potential PET-MAD choosing the steps, 7 runs (144 to 152 atoms): 55 to 554 s each on 16 vCPUs (AMD EPYC, Intel Xeon).", "r²SCAN+rVV10 single point in our DFT code, with a search for lower electronic states, 10 runs (144 to 152 atoms): 121 to 410 s each on 16 vCPUs (AMD EPYC, Intel Xeon).", "search for the step's paths with the learned potential PET-MAD and D3(BJ), 2 runs (152 to 166 atoms): 4,268 to 6,033 s each on 16 vCPUs (AMD EPYC).", "r²SCAN+rVV10 relaxation of a molecule in our DFT code, with the learned potential PET-MAD choosing the steps (8 atoms): 21 s on 8 vCPUs (AMD EPYC).", "r²SCAN+rVV10 single point of a molecule in our DFT code, with a search for lower electronic states (8 atoms): 20 s on 8 vCPUs (AMD EPYC).", "r²SCAN+rVV10 search for saddles and their ends in our DFT code, with the learned potential PET-MAD choosing the steps (152 atoms): 1,619 s on 16 vCPUs (AMD EPYC).", "rev-vdW-DF2 single point of a molecule in our DFT code, with a search for lower electronic states (8 atoms): 14 s on 8 vCPUs (AMD EPYC).", "RPBE single point of a molecule in our DFT code, with a search for lower electronic states (8 atoms): 6 s on 8 vCPUs (AMD EPYC).", "HSE06-D3(BJ) single point of a molecule in our DFT code, with a search for lower electronic states (8 atoms): 18 s on 8 vCPUs (AMD EPYC).", "rev-vdW-DF2 single point in our DFT code, with a search for lower electronic states (144 atoms): 60 s on 16 vCPUs (AMD EPYC).", "RPBE single point in our DFT code, with a search for lower electronic states (144 atoms): 62 s on 16 vCPUs (AMD EPYC).", "HSE06-D3(BJ) single point in our DFT code, with a search for lower electronic states (144 atoms): 25 s on one H200.", "rev-vdW-DF2 single points on 3 structures in our DFT code, with a search for lower electronic states (152 atoms): 279 s on 16 vCPUs (AMD EPYC).", "RPBE single points on 3 structures in our DFT code, with a search for lower electronic states (152 atoms): 169 s on 16 vCPUs (AMD EPYC).", "HSE06-D3(BJ) single points on 3 structures in our DFT code, with a search for lower electronic states (152 atoms): 66 s on one H100.", "r²SCAN+rVV10 force constants by finite differences in our DFT code, 4 runs (144 to 152 atoms): 476 to 1,680 s each on 16 vCPUs (AMD EPYC, Intel Xeon).", "r²SCAN+rVV10 force constants by finite differences in our DFT code (8 atoms): 106 s on 8 vCPUs (AMD EPYC)."]}